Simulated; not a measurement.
{"formula": "MgZrCoPt", "space_group": "F-43m", "property": "altermagnetism and spin splitting", "method": {"name": "r²SCAN", "program": "dft", "known_error": "Its classing of a given order agreed with a second analysis for all 137 antiferromagnets in our tests, so it is as sure as the calculated order and structure."}, "notes": ["The values leave out spin–orbit coupling.", "The remaining notes are on the crystal's structure and ground state.", "r²SCAN puts the magnetic metals Cr, Fe and Co too low in energy beside many of their compounds, so one that has been made can seem unstable, most of all where that element is among its competing phases.", "r²SCAN can give a metal moments that are too large, or that the real one lacks, and can choose the wrong order."], "structure": {"cell": {"a": 6.392}, "sites": [["Mg", "4a", 0, 0, 0], ["Zr", "4b", 0.5, 0.5, 0.5], ["Co", "4c", 0.25, 0.25, 0.25], ["Pt", "4d", 0.75, 0.75, 0.75]], "relaxed_in": "r²SCAN", "starting_structure": "a calculated one from the Alexandria database"}, "values": {"is_altermagnet": false, "largest_spin_moment_within_a_sphere_μB": 1.61}, "ground_state": {"method": "r²SCAN", "program": "dft", "energy_above_hull_meV_per_atom": 26, "magnetic_order": "antiferromagnetic"}, "notes_on_the_results": {"notes": ["In the calculated order, spins are opposed in 2/3 of the Co–Co pairs at 4.52 Å and in none at 6.39 Å. The real crystal's pattern can be another.", "It isn't an altermagnet, since a translation takes one spin's atoms to the other's, which makes the two spins' bands the same at every k-point. None of the orders that were searched is one."]}}